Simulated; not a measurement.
{"formula": "YMg4Pt15", "space_group": "P4/mmm", "property": "optical response and colour of a metal", "method": {"name": "r²SCAN", "program": "dft", "known_error": "In our tests on 21 metals, its reflectance near 633 nm missed the measured one by 4 percentage points in the median, but by 19 to 28 in copper, TiN and AuAl₂, and in an earlier test by 38 in VN."}, "notes": ["The spectrum is that of independent particles, without local fields or spin–orbit coupling. The free electrons' damping isn't calculated, but taken as 0.1 eV. The transitions between bands are smeared by 0.1 eV, and their lifetimes, which would smooth peaks and dips, are left out.", "A reflectance is a flat surface's at normal incidence, and the colour is that of its mirror reflection in daylight. They and ε are means over polarisations. The film is free-standing and has that mean ε, and the sunlight is AM1.5G. The sphere is far smaller than the wavelength, and a value for a range is a mean over photon energy. The dip is the lowest clear local minimum from 390 to 750 nm, and its place is only rough.", "The lowest plasmon is taken as the first energy at which ε₁ rises through zero with an ε₂ under 2, or under 5 if that zero is sharp."], "structure": {"cell": {"a": 3.97, "c": 19.763}, "sites": [["Y", "1a", 0, 0, 0], ["Mg", "2g", 0, 0, 0.2061], ["Mg", "2g", 0, 0, 0.4016], ["Pt", "1c", 0.5, 0.5, 0], ["Pt", "2e", 0, 0.5, 0.5], ["Pt", "2h", 0.5, 0.5, 0.2054], ["Pt", "2h", 0.5, 0.5, 0.4018], ["Pt", "4i", 0, 0.5, 0.1078], ["Pt", "4i", 0, 0.5, 0.3035]], "relaxed_in": "r²SCAN", "starting_structure": "a guess, made by putting other elements into another crystal's structure, and relaxing or resizing it with learned potentials"}, "values": {"unscreened_plasma_energy_of_free_electrons_eV": 4.83, "least_unscreened_plasma_energy_over_polarisations_eV": 3.94, "polarisation_of_plasmon_and_onset": "across c", "lowest_plasmon_eV": null, "interband_onset_eV": null, "reflectance_percent": {"450 nm": 64, "550 nm": 64, "633 nm": 58, "650 nm": 58}, "permittivity_at_633_nm": {"ε1": -0.42, "ε2": 25}, "dip_in_reflectance": {"wavelength_nm": 630, "reflectance_percent": 58}, "interband_ε2": {"0.5 eV": 74, "0.75 eV": 39, "1 eV": 34, "1.25 eV": 30, "1.5 eV": 26, "2 eV": 26, "3 eV": 14, "5 eV": 6.1}, "plasmonic_quality_−ε1/ε2_at_633_nm": 0.02, "colour_CIELAB": {"L*": 83, "a*": -4, "b*": -1, "C*": 4}, "sunlight_absorbed_by_an_opaque_piece_percent": 33, "daylight_through_a_10_nm_film_percent": 15, "width_of_hyperbolic_range_eV": 0.0, "absorption_of_a_small_sphere_in_water_um2_per_um3": {"400 to 700 nm": 12, "700 to 1350 nm": 4.7}, "mean_interband_ε2_from_800_to_2500_nm": 36}, "ground_state": {"method": "r²SCAN", "program": "dft", "energy_above_hull_meV_per_atom": 9, "magnetic_order": "none"}, "notes_on_the_results": {"notes": ["The free electrons' plasma energy is 4.83 eV (5.2 across c and 3.9 along c). The plasmon is given for light polarised across c, where the crystal conducts best. That polarisation's ε₁ first rises through zero at 8.76 eV, but with an ε₂ of 3.4 that is too damped to count as a plasmon. With such a loss a zero counts only if its width is under a fifth of its energy, and this one's width is more than that energy. That polarisation has no plasmon up to 24 eV.", "For light polarised across c, the ε₂ of the transitions between bands is already over 1 at 0.3 eV, the lowest energy that is looked at, so no onset is given.", "The absorption of a small sphere of it in water has no strong, clear peak between 0.5 and 5 eV, but rises to 77 μm² per μm³ by 5 eV. The sphere's plasmon needs ε₁ near −3.5 and a small ε₂.", "From 1.98 eV to 2.05 eV, ε₁ is negative for one polarisation and positive for another. But to count as hyperbolic it has to be larger in size than ε₂ in both, and no such range is 0.05 eV wide. Within that stretch it comes nearest at 2.01 eV, where ε is −0.36 + 27i across c and 0.33 + 27i along c."]}, "run_times": {"this_property": ["r²SCAN single point with independent-particle optics (20 atoms, 256 k-points, 128-point k-mesh for the optics, 339 bands, k·p interpolation between the k-points): 6.9 min on 4 vCPUs (Intel Xeon)."]}}